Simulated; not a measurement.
{"formula": "SrTiV2O8", "space_group": "P-3m1", "property": "Bader charges", "method": {"name": "r²SCAN, with Bader's analysis of the density", "program": "our DFT code", "known_error": "In our tests on over 100 crystals, our DFT code's and VASP's mean charges of an element differed by 0.01 e in the median, and by about 0.3 e at most, in perchlorates, where our DFT code's match a calculation with all the electrons."}, "notes": ["Sites are numbered by element in the order of the structure's list, and are given only where an element's atoms differ by 0.05 e or more.", "A Bader charge is not an oxidation state: in a salt it's usually smaller, and in an alloy it also counts how the atoms share the space.", "Our own script averages the atoms' charges, and gives any maximum of the density on a bond between two like atoms of a non-metal or metalloid to those atoms.", "The remaining notes are on the crystal's structure and ground state.", "In our tests on thirteen oxides of pentavalent V, the gap in r²SCAN was from 13% narrower than the measured one to 30% wider, and more often wider."], "caution": "The crystal's structure or ground state is in some doubt; see the notes after the results.", "values": {"mean_charges_e": {"Sr": 1.7, "Ti": 2.42, "V": 2.28, "O": -1.08}, "charges_of_unlike_sites_e": {"O1": -0.96, "O2": -1.12}, "mean_basin_volumes_Å3": {"Sr": 17.5, "Ti": 6.8, "V": 7.6, "O": 16.5}}, "structure": {"cell": {"a": 5.493, "c": 6.694}, "sites": [["Sr", "1a", 0, 0, 0], ["Ti", "1b", 0, 0, 0.5], ["V", "2d", "1/3", "2/3", 0.2431], ["O", "2d", "1/3", "2/3", 0.9987], ["O", "6i", 0.1599, 0.8401, 0.3207]], "relaxed_in": "r²SCAN", "starting_structure": "a calculated one from the Alexandria database"}, "ground_state": {"method": "r²SCAN", "program": "our DFT code", "energy_above_hull_meV_per_atom": 17, "magnetic_order": "none"}, "notes_on_the_results": {"notes": ["The remaining notes are on the crystal's structure and ground state.", "The crystal lies 17 meV per atom above another structure of this formula, one built by analogy with a form of SrTiP₂O₈, in space group C2/c."]}, "run_times": {"this_property": ["Our DFT code, r²SCAN single point with Bader charges (12 atoms, 288 k-points): 14 s on 4 vCPUs (AMD EPYC)."]}}